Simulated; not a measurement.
{"formula": "Co2Ta9S6", "space_group": "P-62m", "property": "orbital make-up of the electronic states", "method": {"name": "r²SCAN, with Löwdin's projections of the states", "program": "our DFT code", "known_error": "In our tests on 61 crystals, our DFT code and VASP agreed within 0.05 eV on a centre and 1 point on a share nine times in ten, but another choice of orbitals often changes a share by 10 to 60% of itself, and typically moves a centre by 0.1 eV, or by 0.3 for an early metal's d and 0.7 for a metal's p."}, "notes": ["Our DFT code projects the states on free atoms' orbitals, made orthogonal by Löwdin's method, and our own script averages over energy, so counts and shares are approximate.", "A shell's centre is the mean energy of the middle 80% of its filled states, over all its element's atoms, and its marks are the means around their 10% and 90% points. Its count includes its share of the bonds, so a formally empty shell has one too.", "Energies are from the Fermi level, and states are counted down to −12 eV, or −17 for Ta 5d and S 3p. A shell may have gaps between its marks, so its centre is a mean and needn't be a level. Weight in a distant band can pull a mark far out, and the centre too.", "Densities of states are of both spins, and are converged to about 5%, except beside narrow peaks and in dips. Those at the Fermi level are averaged over about 0.1 eV, so beside a steep edge they take in its tail.", "The rest of the states lies in shells that aren't named, such as most elements' outer s, or in no orbital, as between the atoms. Most metals' empty p shells aren't projected on, so their neighbours' counts and shares take in part of that weight.", "These states are calculated without spin–orbit coupling, which would split Ta 5d.", "The remaining notes are on the crystal's structure and ground state.", "A measured crystal that otherwise matches it is reported with a distortion to a lower symmetry, which the calculated one lacks.", "r²SCAN can give a metal moments that are too large, or that the real one lacks, and can choose the wrong order."], "caution": "The crystal's structure or ground state is in some doubt; see the notes after the results.", "structure": {"cell": {"a": 10.224, "c": 3.346}, "sites": [["Co", "2c", "1/3", "2/3", 0], ["Ta", "3f", 0.4556, 0, 0], ["Ta", "6k", 0.2002, 0.737, 0.5], ["S", "3f", 0.7037, 0, 0], ["S", "3g", 0.2728, 0, 0.5]], "relaxed_in": "r²SCAN", "starting_structure": "a calculated one from the Materials Project"}, "values": {"filled_shells": {"Co 3d": {"electrons_per_atom": 7.7, "centre_eV": -2.67, "lower_mark_eV": -3.9, "upper_mark_eV": -0.9}, "Ta 5d": {"electrons_per_atom": 4.0, "centre_eV": -3.03, "lower_mark_eV": -7.2, "upper_mark_eV": -0.6}, "S 3p": {"electrons_per_atom": 4.4, "centre_eV": -5.14, "lower_mark_eV": -7.1, "upper_mark_eV": -2.3}}, "states_at_the_fermi_level_per_eV_per_atom": 0.39, "mean_states_per_eV_per_atom_in_ranges_from_the_fermi_level": {"−1.5 to 0 eV": 0.57, "−0.3 to 0 eV": 0.52, "0 to 0.3 eV": 0.26, "0 to 1.5 eV": 0.48}, "shares_at_the_fermi_level_percent": {"Ta 5d": 72, "Co 3d": 18, "S 3p": 5, "the rest": 5}, "states_at_the_fermi_level_per_eV_per_atom_of_its_element": {"Co 3d": 0.61, "Ta 5d": 0.53, "S 3p": 0.06}}, "ground_state": {"method": "r²SCAN", "program": "our DFT code", "energy_above_hull_meV_per_atom": 0, "magnetic_order": "antiferromagnetic"}, "notes_on_the_results": {"notes": ["Within 1.5 eV of the Fermi level the density of states, per eV and atom and averaged over about 0.1 eV, is highest (1.02) at the lower end of that range. Within 1.5 eV of the Fermi level it is lowest (0.18) at +0.20 eV.", "The remaining notes are on the crystal's structure and ground state.", "In its magnetic order, a distortion shifts atoms by up to 0.01 Å, which is averaged out in the structure that is given."]}, "run_times": {"this_property": ["Our DFT code, r²SCAN single point with density of states (34 atoms, 6×6×6 k-mesh, 11×11×11 k-mesh for the density of states, spin-polarised): 14 min on 16 vCPUs (AMD EPYC)."]}}